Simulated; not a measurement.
{"series": "Wet etching by acetic acid, with 3 further water molecules: M(OH)₂(H₂O)–AsH₂", "what_changes": "the element M", "about": "These values are gathered from the members' own records, and the series may have further members that aren't given here. A pair of members is compared in the methods that have both. The methods disagree on it if two put it in opposite orders, each by more than any stated margin, and it's otherwise too close to tell if one is within that margin. Signs are counted likewise. A percentage is null where the mean size is within the margin. Agreement between methods doesn't show that they're right.", "quantities": [{"quantity": "the free-energy barrier at 25 °C, in kJ/mol, as the largest rise from the separate reactants, their complex or an intermediate", "methods_and_checks": ["Each cluster is a free molecule, whose name gives the bond that breaks after a dash, or as atoms 1 and 2 of its SMILES, and one step's rate isn't a film's etch rate. The functionals' values are def2-TZVPD single points by PySCF 2.15.1, in SMD water unless another continuum is named, on B3LYP-D4's structures, which a learned potential proposed, and with B3LYP-D4's vibrations. Any CCSD(T) is Psi4 1.11's DLPNO, with MP2's correction to the basis limit and ωB97M-V's solvation. The separate reactants are the cluster alone, and the etchant with its waters, each at 1 mol/L but for water, which is pure. Every method's barrier is along the path whose top is the lowest found by ωB97M-V, though it may start from a minimum beside that path, and every method's highest free energy is on that same path, which needn't be the lowest by the other methods. These calculations missed their check against measurements. ωB97M-V's barriers are 13 kJ/mol (17%) off on average for molecules in water, and order 49 of 53 clearly different pairs rightly, but its differences are about as far off as the measured ones are large. Against films' etch rates it's 27 kJ/mol (30%) off for Si, Ge and their compounds, and 44 (54%) too low for metals' oxides. It orders only 24 of 35 clear pairs of films rightly, and wrongly makes nitride faster than silica in dilute HF, and Ge slower than Si in H₂O₂.", "A metal starts with at most four neighbours here, fewer than it has in many solids, and so may react far more easily than its film. Its levels include its uptake of water, which is taken to be fast, so they aren't like for like with a nonmetal's. It can take up only the case's own few waters, which it shares with any second metal, so it may still have too few."], "members": [{"member": "Ga(OH)₂(H₂O)–AsH₂", "note": "Binding first.", "ωB97M-V": 77.5, "PBE0-D3(BJ)": 64.7, "r²SCAN-D4": 64.8, "LC-ωPBE-D3(BJ)": 60.6, "ωB97M-V in C-PCM": 87.8}, {"member": "In(OH)₂(H₂O)–AsH₂", "note": "Binding first.", "ωB97M-V": 104.1, "PBE0-D3(BJ)": 93.8, "r²SCAN-D4": 93.1, "LC-ωPBE-D3(BJ)": 85.0, "ωB97M-V in C-PCM": 121.2}], "agreement": {"margin": 4.0, "all methods": {"on_each_member's_sign": {"agree": 2, "disagree": 0}, "on_each_pair's_order": {"agree": 1, "disagree": 0}}, "PBE0-D3(BJ) against ωB97M-V": {"on_each_member's_sign": {"agree": 2, "disagree": 0}, "on_each_pair's_order": {"agree": 1, "disagree": 0}, "mean_difference": -11.5, "mean_absolute_difference_as_percent_of_the_mean_size": 12.7, "mean_absolute_difference_in_changes_between_members_as_percent_of_their_mean_size": 9.4}, "r²SCAN-D4 against ωB97M-V": {"on_each_member's_sign": {"agree": 2, "disagree": 0}, "on_each_pair's_order": {"agree": 1, "disagree": 0}, "mean_difference": -11.9, "mean_absolute_difference_as_percent_of_the_mean_size": 13.1, "mean_absolute_difference_in_changes_between_members_as_percent_of_their_mean_size": 6.4}, "LC-ωPBE-D3(BJ) against ωB97M-V": {"on_each_member's_sign": {"agree": 2, "disagree": 0}, "on_each_pair's_order": {"agree": 1, "disagree": 0}, "mean_difference": -18.0, "mean_absolute_difference_as_percent_of_the_mean_size": 19.8, "mean_absolute_difference_in_changes_between_members_as_percent_of_their_mean_size": 8.3}, "ωB97M-V in C-PCM against ωB97M-V": {"on_each_member's_sign": {"agree": 2, "disagree": 0}, "on_each_pair's_order": {"agree": 1, "disagree": 0}, "mean_difference": 13.7, "mean_absolute_difference_as_percent_of_the_mean_size": 15.1, "mean_absolute_difference_in_changes_between_members_as_percent_of_their_mean_size": 25.6}}}, {"quantity": "the path's highest free energy above the separate reactants at 25 °C, in kJ/mol", "methods_and_checks": ["Each cluster is a free molecule, whose name gives the bond that breaks after a dash, or as atoms 1 and 2 of its SMILES, and one step's rate isn't a film's etch rate. The functionals' values are def2-TZVPD single points by PySCF 2.15.1, in SMD water unless another continuum is named, on B3LYP-D4's structures, which a learned potential proposed, and with B3LYP-D4's vibrations. Any CCSD(T) is Psi4 1.11's DLPNO, with MP2's correction to the basis limit and ωB97M-V's solvation. The separate reactants are the cluster alone, and the etchant with its waters, each at 1 mol/L but for water, which is pure. Every method's barrier is along the path whose top is the lowest found by ωB97M-V, though it may start from a minimum beside that path, and every method's highest free energy is on that same path, which needn't be the lowest by the other methods. These calculations missed their check against measurements. ωB97M-V's barriers are 13 kJ/mol (17%) off on average for molecules in water, and order 49 of 53 clearly different pairs rightly, but its differences are about as far off as the measured ones are large. Against films' etch rates it's 27 kJ/mol (30%) off for Si, Ge and their compounds, and 44 (54%) too low for metals' oxides. It orders only 24 of 35 clear pairs of films rightly, and wrongly makes nitride faster than silica in dilute HF, and Ge slower than Si in H₂O₂.", "A metal starts with at most four neighbours here, fewer than it has in many solids, and so may react far more easily than its film. Its levels include its uptake of water, which is taken to be fast, so they aren't like for like with a nonmetal's. It can take up only the case's own few waters, which it shares with any second metal, so it may still have too few."], "members": [{"member": "Ga(OH)₂(H₂O)–AsH₂", "ωB97M-V": 60.9, "PBE0-D3(BJ)": 43.8, "r²SCAN-D4": 40.3, "LC-ωPBE-D3(BJ)": 44.9, "ωB97M-V in C-PCM": 67.0}, {"member": "In(OH)₂(H₂O)–AsH₂", "ωB97M-V": 62.2, "PBE0-D3(BJ)": 47.4, "r²SCAN-D4": 42.0, "LC-ωPBE-D3(BJ)": 43.6, "ωB97M-V in C-PCM": 65.4}], "agreement": {"margin": 4.0, "all methods": {"on_each_member's_sign": {"agree": 2, "disagree": 0}, "on_each_pair's_order": {"agree": 0, "disagree": 0, "too_close_to_tell": 1}}, "PBE0-D3(BJ) against ωB97M-V": {"on_each_member's_sign": {"agree": 2, "disagree": 0}, "on_each_pair's_order": {"agree": 0, "disagree": 0, "too_close_to_tell": 1}, "mean_difference": -16.0, "mean_absolute_difference_as_percent_of_the_mean_size": 25.9, "mean_absolute_difference_in_changes_between_members_as_percent_of_their_mean_size": null}, "r²SCAN-D4 against ωB97M-V": {"on_each_member's_sign": {"agree": 2, "disagree": 0}, "on_each_pair's_order": {"agree": 0, "disagree": 0, "too_close_to_tell": 1}, "mean_difference": -20.4, "mean_absolute_difference_as_percent_of_the_mean_size": 33.1, "mean_absolute_difference_in_changes_between_members_as_percent_of_their_mean_size": null}, "LC-ωPBE-D3(BJ) against ωB97M-V": {"on_each_member's_sign": {"agree": 2, "disagree": 0}, "on_each_pair's_order": {"agree": 0, "disagree": 0, "too_close_to_tell": 1}, "mean_difference": -17.3, "mean_absolute_difference_as_percent_of_the_mean_size": 28.1, "mean_absolute_difference_in_changes_between_members_as_percent_of_their_mean_size": null}, "ωB97M-V in C-PCM against ωB97M-V": {"on_each_member's_sign": {"agree": 2, "disagree": 0}, "on_each_pair's_order": {"agree": 0, "disagree": 0, "too_close_to_tell": 1}, "mean_difference": 4.65, "mean_absolute_difference_as_percent_of_the_mean_size": 7.6, "mean_absolute_difference_in_changes_between_members_as_percent_of_their_mean_size": null}}}, {"quantity": "the free energy of the whole reaction with the neutral reagent, between separate molecules with no explicit water at 25 °C, in kJ/mol", "methods_and_checks": ["Each cluster is a free molecule, whose name gives the bond that breaks after a dash, or as atoms 1 and 2 of its SMILES, and one step's rate isn't a film's etch rate. The functionals' values are def2-TZVPD single points by PySCF 2.15.1, in SMD water unless another continuum is named, on B3LYP-D4's structures, which a learned potential proposed, and with B3LYP-D4's vibrations. Any CCSD(T) is Psi4 1.11's DLPNO, with MP2's correction to the basis limit and ωB97M-V's solvation. The separate reactants are the cluster alone, and the etchant with its waters, each at 1 mol/L but for water, which is pure.", "Against eight measured equilibria, ωB97M-V's net reactions are 28 kJ/mol (109%) too favourable for the four in which HF replaces a borate's OH, and 6 (47%) off on average for the rest."], "members": [{"member": "Ga(OH)₂(H₂O)–AsH₂", "ωB97M-V": -17.9, "PBE0-D3(BJ)": -12.5, "r²SCAN-D4": -21.7, "LC-ωPBE-D3(BJ)": -19.4, "CCSD(T)": -13.6, "ωB97M-V in C-PCM": -22.7}, {"member": "In(OH)₂(H₂O)–AsH₂", "ωB97M-V": 17.8, "PBE0-D3(BJ)": 24.4, "r²SCAN-D4": 15.8, "LC-ωPBE-D3(BJ)": 12.0, "CCSD(T)": 19.3, "ωB97M-V in C-PCM": 17.7}], "agreement": {"margin": 4.0, "all methods": {"on_each_member's_sign": {"agree": 2, "disagree": 0}, "on_each_pair's_order": {"agree": 1, "disagree": 0}}, "PBE0-D3(BJ) against ωB97M-V": {"on_each_member's_sign": {"agree": 2, "disagree": 0}, "on_each_pair's_order": {"agree": 1, "disagree": 0}, "mean_difference": 6.0, "mean_absolute_difference_as_percent_of_the_mean_size": 33.6, "mean_absolute_difference_in_changes_between_members_as_percent_of_their_mean_size": 3.4}, "r²SCAN-D4 against ωB97M-V": {"on_each_member's_sign": {"agree": 2, "disagree": 0}, "on_each_pair's_order": {"agree": 1, "disagree": 0}, "mean_difference": -2.9, "mean_absolute_difference_as_percent_of_the_mean_size": 16.2, "mean_absolute_difference_in_changes_between_members_as_percent_of_their_mean_size": 5.0}, "LC-ωPBE-D3(BJ) against ωB97M-V": {"on_each_member's_sign": {"agree": 2, "disagree": 0}, "on_each_pair's_order": {"agree": 1, "disagree": 0}, "mean_difference": -3.65, "mean_absolute_difference_as_percent_of_the_mean_size": 20.4, "mean_absolute_difference_in_changes_between_members_as_percent_of_their_mean_size": 12.0}, "CCSD(T) against ωB97M-V": {"on_each_member's_sign": {"agree": 2, "disagree": 0}, "on_each_pair's_order": {"agree": 1, "disagree": 0}, "mean_difference": 2.9, "mean_absolute_difference_as_percent_of_the_mean_size": 16.2, "mean_absolute_difference_in_changes_between_members_as_percent_of_their_mean_size": 7.8}, "ωB97M-V in C-PCM against ωB97M-V": {"on_each_member's_sign": {"agree": 2, "disagree": 0}, "on_each_pair's_order": {"agree": 1, "disagree": 0}, "mean_difference": -2.45, "mean_absolute_difference_as_percent_of_the_mean_size": 13.7, "mean_absolute_difference_in_changes_between_members_as_percent_of_their_mean_size": 13.2}}}]}